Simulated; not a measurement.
{"formula": "Ti3MoAu", "space_group": "Cmcm", "property": "optical response and colour of a metal", "method": {"name": "r²SCAN", "program": "dft", "known_error": "In our tests on 21 metals, its reflectance near 633 nm missed the measured one by 4 percentage points in the median, but by 19 to 28 in copper, TiN and AuAl₂, and in an earlier test by 38 in VN."}, "notes": ["The spectrum is that of independent particles, without local fields or spin–orbit coupling. The free electrons' damping isn't calculated, but taken as 0.1 eV. The transitions between bands are smeared by 0.1 eV, and their lifetimes, which would smooth peaks and dips, are left out.", "A reflectance is a flat surface's at normal incidence, and the colour is that of its mirror reflection in daylight. They and ε are means over polarisations. The film is free-standing and has that mean ε, and the sunlight is AM1.5G. The sphere is far smaller than the wavelength, and a value for a range is a mean over photon energy.", "r²SCAN puts the filled d bands of Au too high, so any transitions from them begin too low, in a true metal by some tenths of an eV.", "The lowest plasmon is taken as the first energy at which ε₁ rises through zero with an ε₂ under 2, or under 5 if that zero is sharp. The strongest peak of energy loss can lie far higher. Over 8 eV ε₁ often grazes zero, so the plasmon can be many eV wide, and another zero could have counted. Its energy hasn't been tested against measurement."], "values": {"unscreened_plasma_energy_of_free_electrons_eV": 2.43, "least_unscreened_plasma_energy_over_polarisations_eV": 1.35, "polarisation_of_plasmon_and_onset": "along c", "lowest_plasmon_eV": 13.72, "interband_onset_eV": null, "reflectance_percent": {"450 nm": 59, "550 nm": 62, "633 nm": 62, "650 nm": 62}, "permittivity_at_633_nm": {"ε1": -0.81, "ε2": 33}, "interband_ε2": {"0.5 eV": 90, "0.75 eV": 66, "1 eV": 49, "1.25 eV": 42, "1.5 eV": 41, "2 eV": 33, "3 eV": 19, "5 eV": 7.5}, "plasmonic_quality_−ε1/ε2_at_633_nm": 0.02, "colour_CIELAB": {"L*": 83, "a*": -1, "b*": 2, "C*": 2}, "sunlight_absorbed_by_an_opaque_piece_percent": 37, "daylight_through_a_10_nm_film_percent": 14, "width_of_hyperbolic_range_eV": 0.0, "absorption_of_a_small_sphere_in_water_um2_per_um3": {"400 to 700 nm": 11, "700 to 1350 nm": 3.3}, "mean_interband_ε2_from_800_to_2500_nm": 55}, "structure": {"cell": {"a": 4.462, "b": 16.199, "c": 4.455}, "sites": [["Ti", "4c", 0, 0.0522, 0.25], ["Ti", "4c", 0, 0.2496, 0.25], ["Ti", "4c", 0, 0.4468, 0.25], ["Mo", "4c", 0, 0.8472, 0.25], ["Au", "4c", 0, 0.6499, 0.25]], "relaxed_in": "r²SCAN", "starting_structure": "a calculated one from the Alexandria database"}, "ground_state": {"method": "r²SCAN", "program": "dft", "energy_above_hull_meV_per_atom": 76, "magnetic_order": "none"}, "notes_on_the_results": {"notes": ["The free electrons' plasma energy is 2.43 eV (2.6 along a, 1.4 along b and 3.0 along c). The plasmon is given for light polarised along c, where the crystal conducts best. That polarisation's ε₁ first rises through zero at 0.46 eV, but with an ε₂ of 101 that is too damped to count as a plasmon. The lowest zero that is sharp, or has little loss, is the plasmon at 13.72 eV.", "For light polarised along c, the ε₂ of the transitions between bands is already over 1 at 0.3 eV, the lowest energy that is looked at, so no onset is given. A clear window, in which it stays under 1 just above the plasmon, is looked for only where the plasmon lies under 5 eV.", "At 633 nm, by axis, ε is 0.12 + 34i along a, −2.0 + 30i along b and −0.60 + 36i along c. Depending on the polarisation, it reflects 62% along a, 61% along b and 63% along c, a contrast of 2 points.", "The absorption of a small sphere of it in water has no strong, clear peak between 0.5 and 5 eV, but rises to 63 μm² per μm³ by 5 eV. The sphere's plasmon needs ε₁ near −3.5 and a small ε₂.", "From 0.3 eV, the lowest energy that is looked at, to 0.97 eV, ε₁ is negative for one polarisation and positive for another, and that is the widest of several such stretches. But to count as hyperbolic it has to be larger in size than ε₂ in both, and no such range is 0.05 eV wide. Within that stretch it comes nearest at 0.30 eV, where ε is −21 + 190i along a, 61 + 105i along b and −26 + 157i along c."]}, "run_times": {"this_property": ["r²SCAN single point with independent-particle optics (10 atoms, 384 k-points, 192-point k-mesh for the optics, 159 bands, k·p interpolation between the k-points): 2.9 min on 4 vCPUs (Intel Xeon)."]}}